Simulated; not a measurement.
{"formula": "Er2Si2O7", "space_group": "P2_1/c", "property": "elastic stiffness", "method": {"name": "r²SCAN, from the stresses under strains of about 1% with the atoms relaxed, at 0 K", "program": "our DFT code", "known_error": "In our tests of r²SCAN on semiconductors and insulators without moments, the bulk modulus was typically 6% from the measured one (167 crystals), and the shear modulus 4%, mostly too high (57)."}, "notes": ["The constants are the independent ones, in Voigt's notation, with x along a and y in the plane of a and b.", "The first three moduli are a polycrystal's, as Hill's means of Reuss's and Voigt's bounds, and they give the sound speeds and the Debye temperature. The hydrostatic bulk modulus is a single crystal's, in the limit of zero pressure. The minimum conductivity is Cahill's estimate of what vibrations alone would carry in the same solid fully disordered, at high temperature, and isn't the crystal's.", "An elastically stable crystal can still have unstable vibrations.", "With 4f held in the core, any softening from those electrons' order or their response to a strain is left out. In our tests on 19 such crystals of trivalent lanthanides, eight of them elements, the bulk modulus was typically 4% from the measured one.", "The remaining notes are on the crystal's structure and ground state.", "Er is calculated as trivalent, with its 4f electrons held in the core, so their moment and levels are left out. Its PAW file is pslibrary's, regenerated with an added f projector that was set by agreement with VASP.", "The gap in r²SCAN is usually too narrow, but the 4f levels that are left out, above all Pr's and Tb's, can really lie inside a wide gap, and make the real one narrower still."], "structure": {"cell": {"a": 4.696, "b": 10.723, "c": 5.529, "beta": 96.13}, "sites": [["Er", "4e", 0.3895, 0.1508, 0.5929], ["Si", "4e", 0.1401, 0.6128, 0.3547], ["O", "2a", 0, 0, 0], ["O", "4e", 0.1194, 0.2034, 0.2544], ["O", "4e", 0.2955, 0.5512, 0.1316], ["O", "4e", 0.3778, 0.6836, 0.5405]], "relaxed_in": "r²SCAN", "starting_structure": "a measured one from the Crystallography Open Database"}, "values": {"bulk_modulus_GPa": 152, "shear_modulus_GPa": 71.4, "young_modulus_GPa": 185, "poisson_ratio": 0.3, "elastically_stable": true, "elastic_constants_GPa": {"C11": 206, "C12": 121, "C13": 111, "C22": 282, "C23": 97.4, "C33": 232, "C44": 68.2, "C55": 100, "C66": 91.7, "C15": -6.9, "C25": -17.5, "C35": 36.9, "C46": -33.4}, "density_g_per_cm3": 6.03, "hydrostatic_bulk_modulus_GPa": 151, "bulk_modulus_bounds_GPa": [151, 153], "shear_modulus_bounds_GPa": [64.7, 78.0], "universal_anisotropy_index": 1.0, "bulk_over_shear_modulus": 2.13, "young_moduli_along_x_y_z_GPa": [128, 200, 148], "linear_compressibilities_along_x_y_z_per_TPa": [2.58, 1.54, 2.51], "longitudinal_sound_speed_km_per_s": 6.4, "transverse_sound_speed_km_per_s": 3.44, "mean_sound_speed_km_per_s": 3.84, "debye_temperature_K": 492, "minimum_lattice_thermal_conductivity_W_per_m_K": 1.4}, "measured": ["Measured: Young's modulus 144 GPa (polycrystal, nanoindentation).", "Measured: density 5.82 g/cm³ (type D (monoclinic), powder, 293 K, pycnometer).", "Measured: density 5.93 g/cm³ (type D (monoclinic), powder, X-ray density)."], "ground_state": {"method": "r²SCAN", "program": "our DFT code", "energy_above_hull_meV_per_atom": 0, "magnetic_order_without_4f_moments": "none"}, "run_times": {"this_property": ["Our DFT code, r²SCAN relaxation in a fixed cell for the elastic constants, 4 runs (22 atoms, 72 k-points): from 41 s to 62 s (both of those: 4 steps) on 4 vCPUs (Intel Xeon), summing to 3.4 min.", "Our DFT code, r²SCAN relaxation in a fixed cell for the elastic constants, 2 runs (22 atoms, 72 k-points): 7 s (2 steps) and 51 s (5 steps) on 16 vCPUs (AMD EPYC).", "Our DFT code, r²SCAN relaxation in a fixed cell for the elastic constants, 3 runs (22 atoms, 72 k-points): from 4 s (4 steps) to 4 s (5 steps) on one H100 GPU, summing to 12 s.", "Together these used 29 vCPU-minutes and 12 s of an H100."]}}